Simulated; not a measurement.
{"formula": "Rb2HgF8", "space_group": "C2/m", "property": "refractive index and optical absorption", "method": {"name": "r²SCAN by independent particles, moved to HSE06's gap, without excitons, local fields, phonons or spin–orbit coupling", "program": "dft", "known_error": "We have no test on magnets, and in our tests on 54 other crystals with direct gaps over 1.2 eV, it missed the refractive index measured below the gap by 3% on average."}, "notes": ["The onsets share the error of HSE06's gap. We have no test on such magnets, and in our tests on 44 magnetic insulators of 3d metals HSE06 missed the measured gap by 0.7 eV on average.", "The remaining notes are on the crystal's structure and ground state.", "r²SCAN can choose the wrong magnetic order, or give one to a crystal that really has none."], "caution": "Some of these results are doubtful; see the notes after them.", "values": {"refractive_index_at_long_wavelengths": 1.67, "electronic_permittivity": 2.78, "refractive_index_at_589_nm": 1.76, "refractive_index_at_589_nm_by_polarisation": {"at 7° from c": 1.71, "along b": 1.72, "nearly perpendicular to the bc plane": 1.85}, "birefringence_at_long_wavelengths": 0.11, "birefringence_at_589_nm": 0.148, "abbe_number": null, "onset_of_direct_absorption_at_1_per_μm_eV": 2.68, "onset_above_band_gap_eV": 0.24, "onset_of_direct_absorption_at_10_per_μm_eV": 2.71, "direct_absorption_at_589_nm_per_μm": 0, "efficiency_of_an_ideal_solar_cell_0.5_μm_thick_by_direct_absorption_percent": 4.1}, "structure": {"cell": {"a": 10.808, "b": 6.105, "c": 6.968, "beta": 117.57}, "sites": [["Rb", "4i", 0.2634, 0, 0.7498], ["Hg", "2a", 0, 0, 0], ["F", "4i", 0.1802, 0, 0.2979], ["F", "4i", 0.4262, 0, 0.4545], ["F", "8j", 0.0807, 0.2395, 0.8802]], "relaxed_in": "r²SCAN", "starting_structure": "a calculated one from the Alexandria database"}, "ground_state": {"method": "r²SCAN", "program": "dft", "energy_above_hull_meV_per_atom": 28, "magnetic_order": "antiferromagnetic"}, "notes_on_the_results": {"notes": ["Every transition is moved up by 1.38 eV, which makes the least direct gap 2.44 eV, as in HSE06. That is also its band gap, to within 0.02 eV.", "The transition across r²SCAN's least direct gap is forbidden or nearly so: its Kane energy 2|p|²/m is under 0.01 eV. The first transition at that point whose mean Kane energy is 1 eV or more lies 2.45 eV higher.", "Some polarisation reaches 1 per μm at 2.45 eV, and each has done so by 3.47 eV. But they don't all reach it at once until 3.66 eV.", "Up to 9 eV, the mean ε₂, smoothed by 0.1 eV, has 5 peaks, of which the lowest in energy and the most prominent are 0.69 at 2.7 eV, 4.2 at 4.0 eV, 6.1 at 4.9 eV and 0.77 at 5.6 eV.", "The mean index rises by 0.1310 from 656 to 486 nm, for an Abbe number of 5.8, which doesn't count, since the crystal absorbs at or near those wavelengths.", "Sunlight (AM1.5G) offers 7.0 mA/cm² above the band gap of 2.43 eV, of which a film 500 nm thick on a mirror, with no reflection at its front, absorbs 2.1. With only the radiative loss of a perfect absorber with that gap, a film's efficiency would be 4.1%. That is as uncertain as the absorption near the edge.", "The shift exceeds the gap that it corrects, so the strength of the absorption near the edge is uncertain. Where that absorption is strong, the index is uncertain too, even at long wavelengths. In a magnet one shift for all transitions is crude, and those within an ion's own shell, which colour many such crystals, are missing. If p, d or f levels of Hg form a band edge, spin–orbit coupling mixes them, which can brighten a weak or forbidden transition, though not one that parity forbids, and can shrink the spread between polarisations.", "The remaining notes are on the crystal's structure and ground state.", "At its size, the gap in r²SCAN is typically 20 to 40% too narrow, by our tests, and can be under half the real one."]}, "run_times": {"this_property": ["HSE06 single point with band energies (22 atoms, 18 k-points, bands at 6 k-points, spin-polarised): 65 s on 16 vCPUs (Intel Xeon).", "r²SCAN single point with independent-particle optics (22 atoms, 108 k-points, 174 bands, k·p interpolation between the k-points, spin-polarised): 2.1 min on 16 vCPUs (Intel Xeon).", "r²SCAN single point with independent-particle optics (22 atoms, 108 k-points, 1 k-point for the optics, 31 empty bands, spin-polarised): 67 s on 16 vCPUs (Intel Xeon).", "Together these used 69 vCPU-minutes."]}}